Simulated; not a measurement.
{"formula": "YNbRh2Bi2", "space_group": "Pmn2_1", "property": "Pockels effect", "method": {"name": "r²SCAN perturbation theory for χ⁽²⁾, the Raman tensors, the Born charges and the vibrations at Γ, in a clamped cell at 0 K and at low optical frequency", "program": "The DFT code, with our own scripts for combining those by Veithen, Gonze and Ghosez's formula", "known_error": "In our tests on three crystals whose gaps in r²SCAN are under 1.5 eV, CdSe's r was 0.9 times the measured one, GaAs's 1.4 times, and CuCl's had the wrong sign."}, "notes": ["r is in Voigt's notation, with x, y and z along a, b and c. Symmetry gives the entries that aren't listed, and all change sign in the inverted crystal.", "Each largest value is over all polarisations of the light and directions of the field. The field's sense, which isn't given, is the one that makes r positive, and its parts' signs follow that.", "A field E changes the refractive index n by −n³rE/2.", "If spin–orbit coupling, which this response leaves out, makes the real gap narrower than r²SCAN's is without it, the electrons' response is probably larger, and if it closes or inverts the gap these values don't hold.", "The tests that give the known error had no compound of Bi."], "caution": "The crystal's structure or ground state is in some doubt; see the notes after the results.", "structure": {"cell": {"a": 4.57, "b": 9.1, "c": 6.447}, "sites": [["Y", "2a", 0, 0.1251, 0], ["Nb", "2a", 0, 0.6208, 0.0246], ["Rh", "2a", 0, 0.3917, 0.2824], ["Rh", "2a", 0, 0.8485, 0.237], ["Bi", "2a", 0, 0.1264, 0.4957], ["Bi", "2a", 0, 0.6258, 0.535]], "relaxed_in": "r²SCAN", "starting_structure": "a calculated one from the Open Quantum Materials Database"}, "values": {"largest_r_pm_per_V": 1.25, "largest_n3r_pm_per_V": 106, "largest_n3r_over_the_permittivity_along_the_field_pm_per_V": 4.1, "of_the_largest_r": {"light_polarised": "at θ = 56° from z and φ = 0° from x", "field": "at θ = 57° from z and φ = 0° from x", "electrons_part_pm_per_V": 2.66, "ions_part_pm_per_V": -1.41, "clamped_permittivity_along_the_field": 26.0, "vibrations_that_give_most": [{"frequency_cm-1": 195, "part_pm_per_V": -0.55, "kinetic_energy": "60% on Rh and 31% on Y"}, {"frequency_cm-1": 177, "part_pm_per_V": -0.36, "kinetic_energy": "58% on Rh, 22% on Nb and 13% on Bi"}, {"frequency_cm-1": 204, "part_pm_per_V": -0.2, "kinetic_energy": "69% on Rh, 16% on Nb and 11% on Bi"}]}, "r_pm_per_V": {"r51": -1.13, "r13": -1.12, "r42": 1.02, "r23": 0.98, "r33": 0.27}, "electrons_parts_pm_per_V": {"r51": -2.34, "r13": -2.37, "r42": 1.89, "r23": 1.94, "r33": 0.3}, "ions_parts_pm_per_V": {"r51": 1.21, "r13": 1.25, "r42": -0.87, "r23": -0.96, "r33": -0.03}, "refractive_indices_for_light_polarised": {"along a": 4.391, "along b": 4.36, "along c": 4.416}}, "ground_state": {"method": "r²SCAN", "program": "dft", "energy_above_hull_meV_per_atom": 0, "magnetic_order": "none"}, "notes_on_the_results": {"notes": ["The electrons' response keeps r²SCAN's own gap, which is about 0.7 eV on its k-mesh, though a mesh can miss the band edges. The cell is clamped, as above its acoustic resonances, so the part that a piezoelectric strain adds is left out.", "The product n³r is largest for about the same light and field as r.", "The ratio of n³r to the clamped permittivity along the field is largest for about the same light and field as r.", "The remaining notes are on the crystal's structure and ground state.", "Spin–orbit coupling narrows the gap in r²SCAN little, if at all. In our tests on such compounds of Pb, Bi or Po, that gap was typically 20 to 30% narrower than HSE06's, which may itself be too wide."]}, "run_times": {"this_property": ["r²SCAN DFPT Raman tensors and χ⁽²⁾ with their ground state (12 atoms, 60 k-points, 192-point k-mesh for the density and further k-points of its own for the field's response): 8.1 min on 16 vCPUs (Intel Xeon).", "r²SCAN DFPT Γ-point phonons, permittivity and Born charges with their ground state (12 atoms, 96 k-points, further k-points of its own for the field's response): 3.1 min on 16 vCPUs (Intel Xeon).", "Together these used 3.0 vCPU-hours."]}}